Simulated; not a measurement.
{"formula": "In2TeS4", "space_group": "I4/m", "property": "band gap", "method": {"name": "HSE06, without phonons or spin–orbit coupling, but for the values that name the coupling", "program": "dft", "known_error": "In our tests on 150 semiconductors to which it gave 1 to 4 eV, HSE06 missed the measured gap by 0.3 eV on average, and was up to about 1 eV too narrow in ionic ones."}, "notes": ["HSE06's band edges were sought on its k-mesh, at points where the ground state's bands lie at or near their edges, and where its own levels pointed to a narrower gap. So a place that symmetry doesn't fix is usually taken from those bands, and is only rough.", "The change that spin–orbit coupling makes to the gap is from HSE06 made self-consistent with it.", "Coordinates of k are in the reciprocal axes of the conventional cell."], "values": {"band_gap_eV": 2.39, "gap_type": "indirect", "valence_top_at": "near k = (0, 0, 0.56)", "conduction_bottom_at": "near k = (0.25, 0.14, 0)", "least_direct_gap_eV": 2.71, "least_direct_gap_at": "near k = (0.3, 0.17, 0)", "band_gap_with_spin_orbit_eV": 2.42, "least_direct_gap_with_spin_orbit_eV": 2.73}, "structure": {"cell": {"a": 7.276, "c": 6.757}, "sites": [["In", "4d", 0, 0.5, 0.25], ["Te", "2a", 0, 0, 0], ["S", "8h", 0.1811, 0.3242, 0]], "relaxed_in": "r²SCAN+rVV10", "starting_structure": "a calculated one from the Alexandria database"}, "ground_state": {"method": "r²SCAN+rVV10", "program": "dft", "energy_above_hull_meV_per_atom": 48, "band_gap_eV": 1.85, "band_gap_with_spin_orbit_eV": 1.87, "magnetic_order": "none"}, "run_times": {"this_property": ["HSE06 single point with band energies, 2 runs (7 atoms): 13 s (3×3×3 k-mesh, bands at 4 k-points) and 15 s (4×4×4 k-mesh, bands at 6 k-points) on 16 vCPUs (AMD EPYC).", "HSE06+SOC single point with band energies (7 atoms, 3×3×3 k-mesh, bands at 4 k-points): 66 s on 16 vCPUs (AMD EPYC).", "Together these used 25 vCPU-minutes."]}}